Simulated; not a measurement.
{"series": "Wet etching of SiF₃–NHSiF₃, with 3 further water molecules", "what_changes": "the etchant", "about": "These values are gathered from the members' own records, and the series may have further members that aren't given here. A pair of members is compared in the methods that have both. The methods disagree on it if two put it in opposite orders, each by more than any stated margin, and it's otherwise too close to tell if one is within that margin. Signs are counted likewise. A percentage is null where the mean size is within the margin. Agreement between methods doesn't show that they're right.", "quantities": [{"quantity": "the free-energy barrier at 25 °C, in kJ/mol, as the largest rise from the separate reactants, their complex or an intermediate", "methods_and_checks": ["Each cluster is a free molecule, whose name gives the bond that breaks after a dash, or as atoms 1 and 2 of its SMILES, and one step's rate isn't a film's etch rate. The functionals' values are def2-TZVPD single points by PySCF 2.15.1, in SMD water unless another continuum is named, on B3LYP-D4's structures, which a learned potential proposed, and with B3LYP-D4's vibrations. Any CCSD(T) is Psi4 1.11's DLPNO, with MP2's correction to the basis limit and ωB97M-V's solvation. The separate reactants are the cluster alone, and the etchant with its waters, each at 1 mol/L but for water, which is pure. Every method's barrier is along the path whose top is the lowest found by ωB97M-V, though it may start from a minimum beside that path, and every method's highest free energy is on that same path, which needn't be the lowest by the other methods. These calculations missed their check against measurements. ωB97M-V's barriers are 13 kJ/mol (17%) off on average for molecules in water, and order 49 of 53 clearly different pairs rightly, but its differences are about as far off as the measured ones are large. Against films' etch rates it's 27 kJ/mol (30%) off for Si, Ge and their compounds, and 44 (54%) too low for metals' oxides. It orders only 24 of 35 clear pairs of films rightly, and wrongly makes nitride faster than silica in dilute HF, and Ge slower than Si in H₂O₂.", {"for": ["OH⁻", "H₃O⁺ (hydrolysis)"], "about": "Water's own path also runs in such a bath, so a barrier above water's doesn't mean that this etchant slows the step."}, {"for": ["H₃O⁺ (hydrolysis)"], "about": "H₃O⁺ has to stay beside the bond, and one of its own few waters attacks, so its barrier is probably higher than in a bath. "}, {"for": ["HF with H₃O⁺"], "about": "The etchant's parts start together, and the cost of bringing them together from a dilute bath is left out."}], "members": [{"member": "water", "note": "Associative.", "ωB97M-V": 35.0, "PBE0-D3(BJ)": 31.7, "r²SCAN-D4": 29.3, "LC-ωPBE-D3(BJ)": 32.1, "ωB97M-V in C-PCM": 31.9}, {"member": "OH⁻", "note": "Associative.", "ωB97M-V": 84.7, "PBE0-D3(BJ)": 80.5, "r²SCAN-D4": 71.5, "LC-ωPBE-D3(BJ)": 80.3, "ωB97M-V in C-PCM": 84.6}, {"member": "H₃O⁺ (hydrolysis)", "note": "Associative.", "PBE0-D3(BJ)": 46.4, "r²SCAN-D4": 41.6, "LC-ωPBE-D3(BJ)": 45.6, "ωB97M-V in C-PCM": 69.0}, {"member": "HF", "note": "Associative.", "ωB97M-V": 29.3, "r²SCAN-D4": 30.8, "LC-ωPBE-D3(BJ)": 34.3, "ωB97M-V in C-PCM": 31.7}, {"member": "F⁻", "note": "Associative.", "ωB97M-V": 57.0, "PBE0-D3(BJ)": 52.7, "r²SCAN-D4": 41.6, "LC-ωPBE-D3(BJ)": 52.6, "ωB97M-V in C-PCM": 57.7}, {"member": "HF₂⁻", "note": "Associative. Its record lists a doubt.", "ωB97M-V": 35.6, "PBE0-D3(BJ)": 42.9, "r²SCAN-D4": 36.0, "LC-ωPBE-D3(BJ)": 38.6, "ωB97M-V in C-PCM": 38.2}, {"member": "HF with H₃O⁺", "note": "Associative. Its zero leaves out the coming together of HF and H₃O⁺ from a dilute bath, whose free energy is +21 kJ/mol by ωB97M-V at 1 mol/L, from three waters round each. Its record lists a doubt.", "ωB97M-V": 28.8, "PBE0-D3(BJ)": 31.8, "r²SCAN-D4": 29.3, "LC-ωPBE-D3(BJ)": 33.3, "ωB97M-V in C-PCM": 51.6}, {"member": "H₃PO₄", "note": "Associative.", "ωB97M-V": 43.5, "PBE0-D3(BJ)": 45.2, "r²SCAN-D4": 37.9, "LC-ωPBE-D3(BJ)": 41.0, "ωB97M-V in C-PCM": 45.1}]}, {"quantity": "the path's highest free energy above the separate reactants at 25 °C, in kJ/mol", "methods_and_checks": ["Each cluster is a free molecule, whose name gives the bond that breaks after a dash, or as atoms 1 and 2 of its SMILES, and one step's rate isn't a film's etch rate. The functionals' values are def2-TZVPD single points by PySCF 2.15.1, in SMD water unless another continuum is named, on B3LYP-D4's structures, which a learned potential proposed, and with B3LYP-D4's vibrations. Any CCSD(T) is Psi4 1.11's DLPNO, with MP2's correction to the basis limit and ωB97M-V's solvation. The separate reactants are the cluster alone, and the etchant with its waters, each at 1 mol/L but for water, which is pure. Every method's barrier is along the path whose top is the lowest found by ωB97M-V, though it may start from a minimum beside that path, and every method's highest free energy is on that same path, which needn't be the lowest by the other methods. These calculations missed their check against measurements. ωB97M-V's barriers are 13 kJ/mol (17%) off on average for molecules in water, and order 49 of 53 clearly different pairs rightly, but its differences are about as far off as the measured ones are large. Against films' etch rates it's 27 kJ/mol (30%) off for Si, Ge and their compounds, and 44 (54%) too low for metals' oxides. It orders only 24 of 35 clear pairs of films rightly, and wrongly makes nitride faster than silica in dilute HF, and Ge slower than Si in H₂O₂.", {"for": ["OH⁻", "H₃O⁺ (hydrolysis)"], "about": "Water's own path also runs in such a bath, so a barrier above water's doesn't mean that this etchant slows the step."}, {"for": ["H₃O⁺ (hydrolysis)"], "about": "H₃O⁺ has to stay beside the bond, and one of its own few waters attacks, so its barrier is probably higher than in a bath. "}, {"for": ["HF with H₃O⁺"], "about": "The etchant's parts start together, and the cost of bringing them together from a dilute bath is left out."}], "members": [{"member": "water", "ωB97M-V": 20.1, "PBE0-D3(BJ)": 26.4, "r²SCAN-D4": 19.2, "LC-ωPBE-D3(BJ)": 26.0, "ωB97M-V in C-PCM": 25.7}, {"member": "OH⁻", "ωB97M-V": 3.1, "PBE0-D3(BJ)": 0.6, "r²SCAN-D4": -6.5, "LC-ωPBE-D3(BJ)": 5.8, "ωB97M-V in C-PCM": -6.5}, {"member": "H₃O⁺ (hydrolysis)", "PBE0-D3(BJ)": 46.4, "r²SCAN-D4": 41.6, "LC-ωPBE-D3(BJ)": 45.6, "ωB97M-V in C-PCM": 69.0}, {"member": "HF", "ωB97M-V": 24.0, "PBE0-D3(BJ)": 28.1, "r²SCAN-D4": 20.5, "LC-ωPBE-D3(BJ)": 27.7, "ωB97M-V in C-PCM": 29.8}, {"member": "F⁻", "ωB97M-V": 16.7, "PBE0-D3(BJ)": 19.3, "r²SCAN-D4": 13.2, "LC-ωPBE-D3(BJ)": 20.1, "ωB97M-V in C-PCM": 20.0}, {"member": "HF₂⁻", "ωB97M-V": 31.7, "PBE0-D3(BJ)": 32.7, "r²SCAN-D4": 24.5, "LC-ωPBE-D3(BJ)": 38.6, "ωB97M-V in C-PCM": 27.0}, {"member": "HF with H₃O⁺", "ωB97M-V": 28.8, "PBE0-D3(BJ)": 31.8, "r²SCAN-D4": 29.3, "LC-ωPBE-D3(BJ)": 33.3, "ωB97M-V in C-PCM": 51.6}, {"member": "H₃PO₄", "ωB97M-V": 27.8, "PBE0-D3(BJ)": 31.4, "r²SCAN-D4": 20.5, "LC-ωPBE-D3(BJ)": 30.9, "ωB97M-V in C-PCM": 39.1}]}, {"quantity": "the free energy of the whole reaction with the neutral reagent, between separate molecules with no explicit water at 25 °C, in kJ/mol", "methods_and_checks": ["Each cluster is a free molecule, whose name gives the bond that breaks after a dash, or as atoms 1 and 2 of its SMILES, and one step's rate isn't a film's etch rate. The functionals' values are def2-TZVPD single points by PySCF 2.15.1, in SMD water unless another continuum is named, on B3LYP-D4's structures, which a learned potential proposed, and with B3LYP-D4's vibrations. Any CCSD(T) is Psi4 1.11's DLPNO, with MP2's correction to the basis limit and ωB97M-V's solvation. The separate reactants are the cluster alone, and the etchant with its waters, each at 1 mol/L but for water, which is pure.", "Against eight measured equilibria, ωB97M-V's net reactions are 28 kJ/mol (109%) too favourable for the four in which HF replaces a borate's OH, and 6 (47%) off on average for the rest.", {"for": ["HF"], "about": "Against the NBS tables (Wagman et al., J. Phys. Chem. Ref. Data 11, Suppl. 2, 1982), ωB97M-V in SMD hydrates a lone HF 14 kJ/mol (43%) too weakly, and a water 4 kJ/mol (16%) too strongly, which by itself makes the side with HF too high."}], "members": [{"member": "water", "ωB97M-V": -52.2, "PBE0-D3(BJ)": -50.3, "r²SCAN-D4": -53.9, "LC-ωPBE-D3(BJ)": -50.1, "CCSD(T)": -51.5, "ωB97M-V in C-PCM": -57.0}, {"member": "HF", "ωB97M-V": -63.9, "PBE0-D3(BJ)": -61.0, "r²SCAN-D4": -68.7, "LC-ωPBE-D3(BJ)": -59.6, "CCSD(T)": -65.9, "ωB97M-V in C-PCM": -66.3}, {"member": "H₃PO₄", "ωB97M-V": -27.8, "PBE0-D3(BJ)": -26.3, "r²SCAN-D4": -29.0, "LC-ωPBE-D3(BJ)": -27.1, "CCSD(T)": -28.9, "ωB97M-V in C-PCM": -31.8}], "agreement": {"margin": 4.0, "all methods": {"on_each_member's_sign": {"agree": 3, "disagree": 0}, "on_each_pair's_order": {"agree": 3, "disagree": 0}}, "PBE0-D3(BJ) against ωB97M-V": {"on_each_member's_sign": {"agree": 3, "disagree": 0}, "on_each_pair's_order": {"agree": 3, "disagree": 0}, "mean_difference": 2.1, "mean_absolute_difference_as_percent_of_the_mean_size": 4.4, "mean_absolute_difference_in_changes_between_members_as_percent_of_their_mean_size": 3.9}, "r²SCAN-D4 against ωB97M-V": {"on_each_member's_sign": {"agree": 3, "disagree": 0}, "on_each_pair's_order": {"agree": 3, "disagree": 0}, "mean_difference": -2.57, "mean_absolute_difference_as_percent_of_the_mean_size": 5.4, "mean_absolute_difference_in_changes_between_members_as_percent_of_their_mean_size": 10.0}, "LC-ωPBE-D3(BJ) against ωB97M-V": {"on_each_member's_sign": {"agree": 3, "disagree": 0}, "on_each_pair's_order": {"agree": 3, "disagree": 0}, "mean_difference": 2.37, "mean_absolute_difference_as_percent_of_the_mean_size": 4.9, "mean_absolute_difference_in_changes_between_members_as_percent_of_their_mean_size": 10.0}, "CCSD(T) against ωB97M-V": {"on_each_member's_sign": {"agree": 3, "disagree": 0}, "on_each_pair's_order": {"agree": 3, "disagree": 0}, "mean_difference": -0.8, "mean_absolute_difference_as_percent_of_the_mean_size": 2.6, "mean_absolute_difference_in_changes_between_members_as_percent_of_their_mean_size": 7.5}, "ωB97M-V in C-PCM against ωB97M-V": {"on_each_member's_sign": {"agree": 3, "disagree": 0}, "on_each_pair's_order": {"agree": 3, "disagree": 0}, "mean_difference": -3.73, "mean_absolute_difference_as_percent_of_the_mean_size": 7.8, "mean_absolute_difference_in_changes_between_members_as_percent_of_their_mean_size": 6.6}}}]}